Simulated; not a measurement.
{"formula": "BaO2", "space_group": "I4/mmm", "property": "relaxed structure and ground state", "method": {"name": "B3LYP", "program": "dft", "in_general": "The crystal is relaxed with density functional theory in a plane-wave PAW code, using B3LYP, a hybrid functional that was fitted to molecules, with a fifth of exact exchange, with spin. DFT starts from a learned potential's guess (PET-MAD or PET-OMat) where that lies near the starting structure, and from the starting structure too where the guess goes far. A few collinear magnetic orders are tried wherever a moment survives, and the relaxation keeps the starting symmetry unless such an order lowers it. All this is at 0 K, for perfectly ordered crystals, without zero-point energy, spin–orbit coupling, a Hubbard U or long-range dispersion forces. Here r²SCAN relaxes each crystal first and searches its magnetic orders. B3LYP then relaxes it again on a coarser k-mesh, and its energy is corrected to the usual mesh by the change that r²SCAN shows between the two. In HSE06, where we tested it, that leaves an error of about 2 meV per atom in an insulator, and up to 20 in a metal. Where both functionals give a crystal no moments and a gap of over 0.15 eV, and r²SCAN shows that the coarser mesh displaces its structure, that is corrected in the same way."}, "structure": {"cell": {"a": 3.857, "c": 6.952}, "sites": [["Ba", "2a", 0, 0, 0], ["O", "4e", 0, 0, 0.3933]], "relaxed_in": "B3LYP", "starting_structure": "a measured one from the Crystallography Open Database", "before_relaxation": {"space_group": "I4/mmm", "cell": {"a": 3.811, "c": 6.822}, "sites": [["Ba", "2a", 0, 0, 0], ["O", "4e", 0, 0, 0.391]]}}, "values": {"volume_Å3_per_atom": 17.24, "density_g_per_cm3": 5.44, "formation_energy_eV_per_atom": -2.039, "band_gap_eV": 4.27, "least_direct_gap_eV": 4.27, "magnetic_order": "none"}, "measured": ["Measured at an unlisted temperature: a = 3.811 Å and c = 6.822 Å (Wong-Ng and Roth, Physica C Superconductivity, 1994; COD 9013413). The relaxed volume is 4.4% larger. In the measured cell, the relaxed fractional coordinates put every atom within 0.02 Å of its measured place."], "notes_on_the_results": {"notes": ["Relaxed BaO₂: space group I4/mmm, 3 atoms in the primitive cell, 17.24 Å³ per atom, 5.44 g/cm³", "Neighbours: Ba has 10 O (2 at 2.73 and 8 at 2.83 Å). O has 1 O at 1.48 Å and 5 Ba (1 at 2.73 and 4 at 2.83 Å). The shortest Ba–Ba distance is 3.86 Å.", "Formation energy: −2.039 eV per atom, from bcc Ba (space group Im-3m) and O₂ molecules.", "Magnetism: no moments.", "r²SCAN had relaxed the crystal to 16.59 Å³ per atom.", "Band gap (B3LYP): 4.27 eV, direct, at the zone-boundary point k = (0, 0, 1). On this structure r²SCAN's gap is 2.68 eV, and direct. Here k is in the reciprocal axes of the conventional cell."]}, "run_times": {"this_calculation": ["The learned potential PET-MAD, first guess at the structure, which DFT may not use (3 atoms): 10 s on 4 vCPUs (AMD EPYC).", "r²SCAN single point, 4 runs (3 atoms): from 1 s (5×5×5 k-mesh) to 6 s (200 k-points, spin-polarised) on 4 vCPUs (Intel Xeon), summing to 14 s.", "r²SCAN relaxation (3 atoms, 200 k-points, 7 steps): 12 s on 4 vCPUs (Intel Xeon).", "B3LYP relaxation (3 atoms, 5×5×5 k-mesh, 7 steps): 32 s on 16 vCPUs (AMD EPYC).", "r²SCAN single point with band energies, 2 runs (3 atoms, 200 k-points): 2 s (bands at 3 k-points) and 3 s (bands at 112 k-points) on 4 vCPUs (Intel Xeon).", "B3LYP single point with band energies (3 atoms, 6×6×6 k-mesh, bands at 1 k-point): 6 s on 16 vCPUs (AMD EPYC).", "Together these used 13 vCPU-minutes."]}}